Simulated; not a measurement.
{"formula": "Ag2CuPO4", "space_group": "P1", "property": "lattice thermal conductivity", "of": {"temperature_K": 300}, "method": {"name": "the phonons' Boltzmann equation with three-phonon, four-phonon and isotope scattering, and wave-like tunnelling between branches, on forces from r²SCAN", "program": "The DFT code, phono3py 4.13 and FourPhonon 1.3, with our own scripts for the force constants", "known_error": "In our tests near 300 K, some in PBEsol, crystals that were too anharmonic for this method or had imaginary modes came out at 0.3 to 4 times the measured value."}, "notes": ["The crystal is taken as perfectly ordered, and any mixing of its elements on one kind of site, as in a solid solution, would usually lower the conductivity, and greatly if their masses differ widely.", "An element's sites are numbered in the order in which the structure lists them.", "Wavevectors q are in the reciprocal axes of the conventional cell.", "The remaining notes are on the crystal's structure and ground state.", "r²SCAN binds monovalent Cu in oxides too weakly against divalent Cu and the metal, by about 0.1 eV for each Cu atom in our test against measurement. So it makes Cu₂O unstable against CuO and Cu, though the real one is stable.", "r²SCAN puts Cu's and Ag's filled d levels too high, so such a compound's gap is typically 0.8 to 1.5 eV too narrow, and can close."], "caution": "Some of these results are doubtful; see the notes after them.", "values": {"conductivity_W_per_m_K": null}, "structure": {"cell": {"a": 4.943, "b": 4.941, "c": 5.217, "alpha": 63.92, "beta": 63.77, "gamma": 84.57}, "sites": [["Ag", "1a", 0, 0, 0], ["Ag", "1a", 0.2493, 0.817, 0.4754], ["Cu", "1a", 0.3914, 0.6081, 0.032], ["P", "1a", 0.6972, 0.2441, 0.5153], ["O", "1a", 0.0062, 0.4254, 0.3734], ["O", "1a", 0.4409, 0.3694, 0.7192], ["O", "1a", 0.6313, 0.2416, 0.2531], ["O", "1a", 0.7284, 0.9109, 0.7309]], "relaxed_in": "r²SCAN", "starting_structure": "a calculated one from the Alexandria database"}, "ground_state": {"method": "r²SCAN", "program": "dft", "energy_above_hull_meV_per_atom": 67, "magnetic_order": "none"}, "notes_on_the_results": {"notes": ["The conductivity isn't settled, since at 300 K the calculated widths of its phonons are on average 9.2% of their frequencies, and we trust this perturbation theory only up to 8%. The fitted force constants give no imaginary phonon.", "The solution itself came to 0.87 W/(m K), as a mean over directions. That and the figures below may be far off, and count as no values. In our tests, crystals that were too anharmonic mostly came out at 0.4 to 0.9 times their measured conductivities, but CuI at 4 times. The force constants were fitted to the forces in 296 randomly displaced supercells, with Born charges found by perturbation theory with r²SCAN.", "By direction, the solution came to 0.84 W/(m K) along a, 0.84 along b and 0.62 along c, and its principal values are 0.60, 0.70 and 1.32. The lowest lies 19° from c.", "The heat capacity is 2.48 MJ/(m³ K). In displacements as large as classical thermal motion's, the cubic forces are 16% of the harmonic ones. The strongest bonds set that figure, which says little of a loosely held atom. Over all the modes, most of which carry little heat, the phonons' widths are on average 9.2% of their frequencies. Four-phonon collisions make 26% of the scattering of those that carry the heat.", "Half of the heat is carried by phonons below 40 cm⁻¹, and nine tenths below 305, in a spectrum that reaches 1089 and whose widest gap runs from 608 to 901. Half is carried by free paths of over 2.9 nm, in modes that hold 1.7% of the heat capacity. Half is carried by phonons that are faster than 1.8 km/s, and half by those that live longer than 1.8 ps. These medians follow whichever modes still carry the heat, so more scattering can raise them. Those figures are of the mean over directions. In the worst one, half of the heat is carried by modes that hold 0.45% of the heat capacity, and the carriers' velocities have a median component that way of 1.2 km/s, and their lifetimes a median of 2.8 ps. In the best, those are 2.4%, 1.6 km/s and 1.3 ps.", "By frequency, in steps of 50 cm⁻¹ from zero, the shares of the heat are 59, 15, 5, 6, 3, 1, 5, 0, 0 and 1%, with 5% above 500. By branch, counted from the lowest at each wavevector, the first 6 carry 25, 21, 18, 3, 2 and 3%, and the other 18 together 27%.", "These are the 8 modes with the largest shares of the heat on this mesh of 1,331 wavevectors, each with its number of equivalent wavevectors, its frequency, speed and lifetime, and their joint share: branch 3 at q = (0, 1/11, 0), ×2, 32 cm⁻¹, 4.3 km/s, 6.8 ps, 2.5%; branch 3 at q = (1/11, 0, 1/11), ×2, 31 cm⁻¹, 4.0 km/s, 7.4 ps, 2.5%; branch 3 at q = (0, 0, 1/11), ×2, 29 cm⁻¹, 4.0 km/s, 5.8 ps, 1.9%; branch 3 at q = (0, 1/11, 1/11), ×2, 31 cm⁻¹, 3.9 km/s, 5.7 ps, 1.8%; branch 1 at q = (0, 1/11, 0), ×2, 11 cm⁻¹, 2.0 km/s, 15 ps, 1.3%; branch 3 at q = (1/11, 0, 0), ×2, 30 cm⁻¹, 3.9 km/s, 4.0 ps, 1.2%; branch 1 at q = (1/11, 0, 1/11), ×2, 9 cm⁻¹, 1.9 km/s, 17 ps, 1.2%; branch 2 at q = (0, 1/11, 1/11), ×2, 14 cm⁻¹, 2.1 km/s, 12 ps, 1.2%. The modes nearest Γ also stand for the longer waves that the mesh misses, so their shares, and those of the lowest frequencies, depend on the mesh. The four-phonon rates are sampled at random, so the lifetime and share of a mode that is scattered mostly that way can be far off.", "It would be 23% higher without four-phonon scattering, the same with one isotope of each element, and the same by relaxation times, which treat every collision as resisting the flow. Tunnelling between modes gives 38% of it, or 0.33 W/(m K), which is left out of the shares of the heat above. Our own correction for the longest sound waves, which phono3py's mesh samples poorly, gives 7% of the conductivity. In grains of 100 nm, whose walls scatter every phonon, it is 0.83 W/(m K), or 95% as much. That includes 0.33 W/(m K) of tunnelling, which was calculated again with the walls' scattering added to the modes' widths. Of the heat in those grains, tunnelling aside, half is carried below 44 cm⁻¹ and nine tenths below 319, and the lowest three branches carry 61%. With tunnelling, the conductivity within such a grain is 0.80 W/(m K) along a, 0.79 along b and 0.58 along c. Tunnelling isn't calculated again for the mean values without four-phonon scattering and with one isotope of each element, but is held at 0.33 W/(m K).", "By the fitted force constants, the lowest optical mode at Γ is 58 cm⁻¹, with 93% of its kinetic energy on Ag (52% on Ag2 and 41% on Ag1); and the lowest mode of the waves that double the cell, at q = (0, 1/2, 0), is 29 cm⁻¹, with 79% of its kinetic energy on Ag (74% on Ag2) and 12% on O. Under 40 cm⁻¹ the fit can be off by tens of cm⁻¹, and can hide a weak instability. A mode can be low because its atoms are heavy, so these shares needn't show which atom is held most loosely.", "At 300 K its phonons are strongly damped. Heat then also shifts their frequencies, which is left out, and can change the value by a third or more.", "A separate calculation of its harmonic spectrum, by frozen waves, found no imaginary mode at its own wavevectors."]}, "run_times": {"this_property": ["Drawing of randomly displaced supercells: 2 s on 4 vCPUs (Intel Xeon).", "r²SCAN single point, 260 runs: from 8 s (24 atoms, 16 k-points) to 2.1 min (40 atoms, 36 k-points) on 4 vCPUs, summing to 92 min.", "r²SCAN single point, 40 runs: from 8 s (40 atoms, 16 k-points) to 45 s (40 atoms, 36 k-points) on 16 vCPUs, summing to 11 min.", "r²SCAN DFPT permittivity and Born charges with their ground state (8 atoms, 240 k-points, further k-points of its own for the field's response): 2.7 min on 4 vCPUs (Intel Xeon 6975P-C).", "phono3py and FourPhonon, phonon Boltzmann transport with three-phonon scattering and randomly sampled four-phonon processes, after a fit of force constants to given forces (8 atoms, 1,331 three-phonon q-points): 15 min on 16 vCPUs (AMD EPYC).", "Together these used 13 vCPU-hours."]}}